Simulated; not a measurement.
{"material": "amorphous SiO₂/largely crystalline HfO₂ with an oxide layer of Yb", "family": "dipole layers between amorphous silica and largely crystalline hafnia", "design": {"dopant": "Yb", "codopant": null, "share": 50}, "added_cations_1e14_per_cm2": {"Yb": 7.26}, "method": "Learned potentials made this structure. NEP89 quenched the two films, and PET-MAD relaxed them, and then, with every mass set to 25 u, melted the middle of the stack at 5000 K, held it at 3200 K for 4.5 ps, cooled it to 1400 K in 9 ps and then to 100 K, and relaxed it. r²SCAN in VASP at 420 eV (PAW, Γ point, dipole correction) then relaxed it for up to 12 steps, towards 0.12 eV/Å. Atoms tagged 0 stayed where the potentials put them, and those tagged 2 moved as one body. A threshold shift is the vacuum step of a blank, which is the same stack with a layer of HfO₂, less this stack's. The learned potential is poor for open 4f shells, so it melted Lu in place of Yb, and only the DFT relaxation tells the two apart. There Yb is trivalent, with its 4f electrons held in the core, so their levels are left out of the gap. Our DFT code has no PAW file of Eu, Gd or Yb with 4f in the core, so VASP calculated these cells. The undoped ones are our DFT code's.", "check_against_measurements": "This method missed its check: for six elements, differences between mean shifts were 0.32 V off, where 0.25 was allowed and predicting no change gives 0.44. That supports a large change's direction, and not its size. The other quantities are unchecked. No measured shift was compared for Yb.", "limits": "There is no silicon channel, gate metal or fixed charge, and the layer was put at the interface by hand. The potentials have no explicit long-range electrostatics. PET-MAD's energies favour large dipoles more than r²SCAN's do, so it probably exaggerates differences between layers. The slab's free faces can set its gap. The melt's height is fixed by an assumed volume for each oxide, which the added thickness mostly repeats.", "note": "This is one small glass. Its step scatters from glass to glass by 0.6 to 1.2 V, depending on the layer, so only the mean of many is a prediction. A state's shares are of its weight inside VASP's PAW spheres, and another division would give other shares.", "zero_of_the_shifts": "The blank only adds HfO₂ to HfO₂, which should shift nothing, yet its vacuum step lies 0.26 ± 0.05 V from that of the stack with no layer, for an unknown cause. So the zero of these shifts is unsure by about that much, and those from the blank were mostly more negative than the measured ones.", "threshold_shift_of_all_cells_V": {"mean": -0.272, "standard_error": 0.088, "cells": 127, "mean_from_the_stack_with_no_layer": -0.004}, "r2SCAN": {"vacuum_step_hafnia_less_silica_eV": -1.617, "slab_gap_eV": 3.624, "highest_filled_state_shares": {"O": 0.79, "Si": 0.0, "Hf": 0.04, "Yb": 0.17}, "lowest_empty_state_shares": {"O": 0.16, "Si": 0.0, "Hf": 0.84, "Yb": 0.01}, "threshold_shift_V": 0.733, "largest_force_left_eV_per_angstrom": 0.183, "dopants": {"Yb": {"effective_coordination_number": 5.07, "oxygen_bond_angstrom": 2.196, "share_of_its_oxygens_on_Si": 0.44, "share_of_its_oxygens_on_Hf": 0.62}}, "Si_O_Si_bridges": 41, "oxygens_on_one_Si": 15, "O_O_bonds": 0}, "structure_from_the_learned_potentials": {"cell_angstrom": [10.5, 10.5, 29.0], "elements": "O Si O O O O Si O O O Si O O Si O O Si Si Si O O Si O O O Si Si O Si O O O Si O O Si Si O O Si O Si O Si O O O O Si Si O O Si O O Si O O Si O O O O O O O Si O O O Si O O O Hf O O O O O Hf O O Hf O O Hf O O O Hf O O O Hf O O O Hf O Hf O O O O O O O O O O O Hf O O Hf Hf Hf O O Hf O O Hf Hf Hf Hf Hf Hf Hf O O O Hf Hf Hf O O O O O O Hf O O Yb O Yb O Yb Yb O O O O Yb Yb O Yb O Yb O O O", "tags": "01001000101100110111010010110011010010011000100000010010000101110110111111221222111211221221211221211122211212222211212222212122211111112111121211111111111111111111", "positions_angstrom": [[7.891, 5.193, 6.471], [9.165, 1.823, 11.008], [6.822, 0.282, 8.2], [1.609, 0.13, 8.151], [8.938, 1.852, 12.641], [0.536, 1.276, 6.029], [8.693, 3.921, 7.135], [8.406, 7.182, 8.172], [2.26, 0.721, 10.235], [0.491, 7.145, 8.064], [8.656, 4.78, 10.203], [7.937, 1.755, 9.936], [2.058, 3.404, 5.521], [9.74, 7.282, 9.11], [9.624, 6.113, 10.246], [6.221, 6.645, 12.34], [4.563, 2.6, 8.409], [3.298, 9.872, 10.392], [0.923, 2.65, 14.489], [7.066, 5.13, 10.442], [5.439, 8.671, 7.904], [8.57, 9.161, 10.888], [3.94, 5.146, 5.382], [1.858, 6.798, 5.791], [5.045, 6.826, 9.904], [4.308, 0.776, 6.08], [1.32, 9.22, 16.594], [2.963, 8.509, 9.548], [6.03, 9.64, 9.054], [7.02, 7.79, 5.998], [7.33, 7.05, 14.535], [2.061, 4.009, 11.771], [7.302, 1.797, 8.466], [9.755, 8.659, 9.887], [4.41, 7.724, 5.636], [0.564, 7.515, 6.468], [5.732, 5.848, 11.004], [9.622, 7.086, 5.84], [4.414, 2.258, 5.332], [2.902, 5.339, 11.605], [7.139, 9.09, 10.114], [1.221, 1.483, 8.953], [6.127, 2.892, 8.507], [3.434, 6.524, 6.118], [3.328, 9.743, 11.997], [3.928, 3.719, 7.455], [5.436, 10.142, 5.723], [4.317, 1.161, 7.672], [8.194, 6.815, 6.591], [3.628, 3.622, 5.866], [8.135, 2.38, 7.182], [2.014, 2.668, 15.684], [0.884, 2.815, 6.45], [3.536, 6.479, 7.728], [0.012, 1.806, 9.952], [1.424, 10.497, 6.529], [8.848, 4.271, 8.695], [2.868, 0.084, 5.793], [5.616, 8.594, 6.287], [9.162, 3.624, 11.191], [0.703, 9.109, 6.21], [8.797, 4.412, 17.507], [3.976, 4.673, 15.509], [4.818, 10.245, 9.931], [10.112, 3.799, 6.361], [3.931, 2.642, 9.878], [3.53, 6.991, 9.266], [1.507, 2.741, 7.966], [2.597, 6.018, 10.153], [8.408, 8.15, 12.161], [7.703, 6.92, 12.955], [9.223, 0.037, 11.357], [1.46, 0.022, 17.54], [10.306, 3.885, 19.717], [10.263, 1.054, 22.139], [8.515, 10.438, 21.852], [1.757, 4.966, 17.747], [6.763, 10.116, 23.664], [8.514, 7.714, 21.66], [8.51, 2.465, 21.652], [7.083, 3.636, 17.087], [6.801, 6.45, 20.043], [10.376, 6.456, 19.912], [5.012, 8.969, 23.241], [10.153, 1.247, 19.974], [2.02, 2.531, 18.634], [1.512, 8.97, 23.244], [1.511, 5.192, 21.854], [2.675, 9.317, 19.686], [5.012, 10.439, 21.849], [8.512, 3.716, 23.238], [3.962, 4.113, 19.259], [8.513, 5.19, 21.852], [7.106, 9.125, 19.488], [8.679, 7.919, 19.569], [3.263, 2.423, 23.608], [3.267, 7.675, 23.617], [4.65, 7.608, 18.294], [6.762, 6.303, 22.143], [3.522, 1.094, 20.08], [1.723, 4.284, 19.627], [5.011, 2.625, 17.356], [5.01, 5.191, 21.853], [6.759, 7.675, 23.612], [6.761, 2.424, 23.606], [7.002, 4.11, 15.063], [2.999, 6.278, 20.027], [5.008, 7.716, 21.657], [5.949, 5.498, 17.191], [5.01, 2.465, 21.652], [10.259, 2.422, 23.611], [1.512, 10.44, 21.851], [3.262, 1.054, 22.137], [1.509, 7.718, 21.662], [8.312, 9.749, 14.425], [8.756, 2.749, 19.52], [8.514, 8.968, 23.243], [8.596, 8.305, 15.66], [3.261, 10.116, 23.664], [1.509, 2.467, 21.654], [5.011, 3.716, 23.238], [10.264, 10.115, 23.668], [10.26, 7.673, 23.62], [1.546, 0.648, 19.337], [10.262, 6.306, 22.146], [1.46, 7.779, 19.51], [1.51, 3.718, 23.24], [6.764, 1.053, 22.136], [3.261, 6.306, 22.145], [4.714, 8.728, 16.66], [6.654, 3.777, 19.209], [10.345, 9.047, 19.626], [6.642, 1.206, 19.972], [3.141, 3.563, 16.938], [5.044, 2.346, 19.394], [5.221, 5.78, 19.104], [6.761, 4.864, 23.666], [10.438, 9.404, 15.791], [6.697, 8.983, 16.493], [1.515, 1.672, 13.308], [4.614, 7.477, 15.048], [10.261, 4.863, 23.668], [5.582, 5.724, 15.23], [3.26, 4.864, 23.668], [8.04, 1.915, 17.743], [8.827, 3.613, 13.735], [0.779, 8.485, 13.367], [2.821, 8.425, 13.574], [4.524, 4.945, 11.632], [9.999, 0.098, 13.699], [10.254, 5.903, 17.231], [9.99, 2.005, 14.923], [4.967, 10.338, 17.964], [0.412, 4.186, 14.07], [2.749, 9.175, 15.729], [7.071, 0.028, 17.969], [4.818, 9.285, 19.849], [9.961, 6.688, 15.306], [0.313, 6.36, 13.413], [1.292, 7.807, 17.475], [2.901, 2.17, 11.69], [8.818, 7.514, 17.627], [2.516, 6.409, 12.785], [8.768, 5.7, 12.87]]}, "structure_after_r2SCAN": {"cell_angstrom": [10.5, 10.5, 29.0], "elements": "O Si O O O O Si O O O Si O O Si O O Si Si Si O O Si O O O Si Si O Si O O O Si O O Si Si O O Si O Si O Si O O O O Si Si O O Si O O Si O O Si O O O O O O O Si O O O Si O O O Hf O O O O O Hf O O Hf O O Hf O O O Hf O O O Hf O O O Hf O Hf O O O O O O O O O O O Hf O O Hf Hf Hf O O Hf O O Hf Hf Hf Hf Hf Hf Hf O O O Hf Hf Hf O O O O O O Hf O O Yb O Yb O Yb Yb O O O O Yb Yb O Yb O Yb O O O", "tags": "01001000101100110111010010110011010010011000100000010010000101110110111111221222111211221221211221211122211212222211212222212122211111112111121211111111111111111111", "positions_angstrom": [[7.891, 5.193, 6.471], [9.196, 1.866, 10.97], [6.822, 0.282, 8.2], [1.609, 0.13, 8.151], [9.191, 1.926, 12.611], [0.536, 1.276, 6.029], [8.693, 3.921, 7.135], [8.406, 7.182, 8.172], [2.254, 0.787, 10.216], [0.491, 7.145, 8.064], [8.656, 4.835, 10.178], [7.931, 1.81, 9.938], [2.058, 3.404, 5.521], [9.74, 7.282, 9.11], [9.659, 6.131, 10.243], [6.32, 6.635, 12.464], [4.563, 2.6, 8.409], [3.301, 9.946, 10.356], [1.073, 2.915, 14.457], [7.094, 5.27, 10.425], [5.439, 8.671, 7.904], [8.601, 9.241, 10.816], [3.94, 5.146, 5.382], [1.858, 6.798, 5.791], [5.052, 6.939, 9.978], [4.308, 0.776, 6.08], [1.583, 9.769, 16.401], [2.962, 8.544, 9.576], [6.03, 9.64, 9.054], [7.02, 7.79, 5.998], [7.53, 7.378, 14.5], [2.2, 4.031, 11.816], [7.302, 1.797, 8.466], [9.762, 8.702, 9.813], [4.41, 7.724, 5.636], [0.564, 7.515, 6.468], [5.776, 5.944, 11.047], [9.622, 7.086, 5.84], [4.414, 2.258, 5.332], [2.969, 5.398, 11.635], [7.139, 9.109, 10.112], [1.221, 1.483, 8.953], [6.127, 2.892, 8.507], [3.434, 6.524, 6.118], [3.399, 9.954, 11.972], [3.928, 3.719, 7.455], [5.436, 10.142, 5.723], [4.317, 1.161, 7.672], [8.194, 6.815, 6.591], [3.628, 3.622, 5.866], [8.135, 2.38, 7.182], [2.215, 3.136, 15.58], [0.884, 2.815, 6.45], [3.536, 6.479, 7.728], [0.011, 1.888, 9.913], [1.424, 10.497, 6.529], [8.848, 4.271, 8.695], [2.868, 0.084, 5.793], [5.616, 8.594, 6.287], [9.089, 3.693, 11.209], [0.703, 9.109, 6.21], [8.948, 5.006, 17.547], [4.118, 5.157, 15.279], [4.821, 10.282, 9.896], [10.112, 3.799, 6.361], [3.963, 2.664, 9.886], [3.541, 7.024, 9.27], [1.507, 2.741, 7.966], [2.638, 6.03, 10.164], [8.478, 8.226, 12.07], [7.851, 7.05, 12.946], [9.241, 0.119, 11.258], [1.757, 0.618, 17.283], [10.599, 4.792, 19.474], [10.529, 1.89, 21.881], [8.782, 11.274, 21.594], [2.02, 5.57, 17.578], [7.03, 10.952, 23.406], [8.78, 8.55, 21.402], [8.777, 3.3, 21.394], [7.222, 4.274, 16.923], [7.02, 7.228, 19.825], [10.619, 7.367, 19.718], [5.279, 9.804, 22.983], [10.437, 2.107, 19.739], [2.218, 3.156, 18.436], [1.778, 9.806, 22.987], [1.778, 6.027, 21.596], [3.026, 10.025, 19.47], [5.278, 11.274, 21.591], [8.778, 4.551, 22.98], [4.179, 4.81, 19.036], [8.779, 6.025, 21.594], [7.451, 9.942, 19.152], [9.107, 8.905, 19.375], [3.53, 3.259, 23.35], [3.533, 8.51, 23.359], [4.944, 8.272, 18.117], [7.029, 7.139, 21.885], [3.756, 1.835, 19.841], [2.045, 4.866, 19.473], [5.269, 3.259, 17.185], [5.276, 6.026, 21.595], [7.026, 8.511, 23.354], [7.028, 3.259, 23.348], [7.16, 4.516, 14.92], [3.281, 7.016, 19.807], [5.275, 8.551, 21.399], [6.119, 6.102, 16.931], [5.276, 3.3, 21.394], [10.525, 3.258, 23.353], [1.778, 11.275, 21.594], [3.528, 1.89, 21.879], [1.775, 8.553, 21.404], [8.564, 9.976, 14.185], [9.064, 3.598, 19.227], [8.78, 9.803, 22.985], [8.807, 8.673, 15.542], [3.527, 10.952, 23.407], [1.775, 3.302, 21.397], [5.277, 4.551, 22.98], [10.53, 10.95, 23.41], [10.526, 8.508, 23.362], [1.764, 1.232, 19.094], [10.528, 7.141, 21.888], [1.863, 8.476, 19.299], [1.777, 4.553, 22.982], [7.03, 1.888, 21.879], [3.527, 7.141, 21.887], [4.984, 9.26, 16.432], [6.826, 4.516, 19.052], [10.806, 9.969, 19.367], [6.785, 1.863, 19.747], [3.314, 4.141, 16.769], [5.283, 3.08, 19.224], [5.516, 6.454, 18.89], [7.028, 5.699, 23.408], [10.662, 9.846, 15.65], [6.95, 9.517, 16.263], [1.668, 1.816, 13.371], [4.817, 7.935, 14.855], [10.528, 5.698, 23.41], [5.724, 6.161, 14.94], [3.527, 5.699, 23.41], [8.238, 2.613, 17.572], [8.97, 3.743, 13.624], [0.951, 8.685, 13.306], [2.99, 8.604, 13.514], [4.597, 5.017, 11.662], [10.318, 0.282, 13.595], [10.469, 6.466, 17.376], [10.146, 2.278, 14.906], [5.185, 10.918, 17.612], [0.53, 4.399, 13.932], [2.982, 9.656, 15.511], [7.257, 0.741, 17.568], [5.172, 10.073, 19.599], [10.142, 7.022, 15.348], [0.431, 6.576, 13.461], [1.588, 8.391, 17.323], [3.031, 2.187, 11.705], [9.115, 8.19, 17.552], [2.619, 6.53, 12.768], [8.923, 5.853, 12.899]]}, "run_times": ["melt and quench of 2 cells with the learned potential PET-MAD, 64 runs (164 atoms): 2,050 to 5,884 s each on 4 vCPUs (AMD EPYC, Intel Xeon).", "r²SCAN relaxation in VASP, 128 runs (164 atoms): 921 to 14,231 s each on 16 vCPUs (AMD EPYC, Intel Xeon).", "HSE06 single point in VASP, 4 runs (164 atoms): 1,206 to 1,840 s each on 16 vCPUs (AMD EPYC)."]}